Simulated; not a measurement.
{"formula": "AgBiZnF6", "space_group": "P-31c", "property": "orbital make-up of the electronic states", "method": {"name": "r²SCAN, with Löwdin's projections of the states", "program": "our DFT code", "known_error": "In our tests on 61 crystals, our DFT code and VASP agreed within 0.05 eV on a centre and 1 point on a share nine times in ten, but another choice of orbitals often changes a share by 10 to 60% of itself, and typically moves a centre by 0.1 eV, or by 0.3 for an early metal's d and 0.7 for a metal's p."}, "notes": ["Our DFT code projects the states on free atoms' orbitals, made orthogonal by Löwdin's method, and our own script averages over energy, so counts and shares are approximate.", "A shell's centre is the mean energy of the middle 80% of its filled states, over all its element's atoms, and its marks are the means around their 10% and 90% points. Its count includes its share of the bonds, so a formally empty shell has one too.", "What a shell has below the lowest energy that is counted, as in the 2s bands of N, O and F, is left out, so its count can be short.", "In our tests against measurement (in arXiv:1505.05245 and arXiv:2007.11150), r²SCAN put the d states of Zn and Cd 1.6 to 3.2 eV too high.", "Energies are from the valence-band top, and states are counted down to −12 eV, or −17 for Bi 6s and Zn 3d. A shell may have gaps between its marks, so its centre is a mean and needn't be a level. Weight in a distant band can pull a mark far out, and the centre too.", "The shares of the highest filled and the lowest empty state are means over any states that are degenerate with them. Those within 0.3 eV can differ, since a flatter band nearby can outweigh that state.", "The rest of the states lies in shells that aren't named, such as most elements' outer s, or in no orbital, as between the atoms. Most metals' empty p shells aren't projected on, so their neighbours' counts and shares take in part of that weight.", "These states are calculated without spin–orbit coupling, which would split Bi 6p.", "The remaining notes are on the crystal's structure and ground state.", "r²SCAN puts Cu's and Ag's filled d levels too high, so such a compound's gap is typically 1 to 2 eV too narrow, and can close.", "With spin–orbit coupling a gap in r²SCAN is usually too narrow, so it needn't be nearer the real one than the gap without."], "values": {"filled_shells": {"Ag 4d": {"electrons_per_atom": 10.0, "centre_eV": -0.6, "lower_mark_eV": -1.9, "upper_mark_eV": -0.1}, "Bi 6s": {"electrons_per_atom": 1.9, "centre_eV": -8.42, "lower_mark_eV": -10.1, "upper_mark_eV": -1.5}, "Bi 6p": {"electrons_per_atom": 0.9, "centre_eV": -5.13, "lower_mark_eV": -5.9, "upper_mark_eV": -3.3}, "Zn 3d": {"electrons_per_atom": 10.0, "centre_eV": -4.41, "lower_mark_eV": -5.9, "upper_mark_eV": -2.3}, "F 2p": {"electrons_per_atom": 5.7, "centre_eV": -4.02, "lower_mark_eV": -5.8, "upper_mark_eV": -2.3}}, "shares_within_0.3_eV_of_the_valence_band_top_percent": {"Ag 4d": 82, "F 2p": 15, "Zn 3d": 1, "Bi 6s": 1, "the rest": 1}, "shares_within_0.3_eV_of_the_conduction_band_bottom_percent": {"Bi 6p": 60, "F 2p": 13, "the rest": 26}, "shares_of_the_highest_filled_state_percent": {"Ag 4d": 79, "F 2p": 19, "Zn 3d": 1, "the rest": 1}, "shares_of_the_lowest_empty_state_percent": {"Bi 6p": 62, "F 2p": 12, "the rest": 26}}, "structure": {"cell": {"a": 5.835, "c": 9.334}, "sites": [["Ag", "2b", 0, 0, 0], ["Bi", "2c", "1/3", "2/3", 0.25], ["Zn", "2d", "2/3", "1/3", 0.25], ["F", "12i", 0.0307, 0.3795, 0.6336]], "relaxed_in": "r²SCAN", "starting_structure": "a calculated one from the Alexandria database"}, "ground_state": {"method": "r²SCAN", "program": "our DFT code", "energy_above_hull_meV_per_atom": 95, "magnetic_order": "none"}, "run_times": {"this_property": ["Our DFT code, r²SCAN single point with density of states (18 atoms, 75 k-points, 726-point k-mesh for the density of states): 16 s on 16 vCPUs (AMD EPYC)."]}}